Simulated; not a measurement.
{"formula": "FeInGaF6", "space_group": "C2", "property": "band gap", "method": {"name": "HSE06, without phonons or spin–orbit coupling", "program": "dft", "known_error": "In our tests on 44 magnetic insulators of 3d metals, HSE06 missed the measured gap, mostly an edge of absorption, by 0.7 eV on average, and was usually too wide."}, "notes": ["The least direct gap is taken within one spin.", "HSE06's band edges were sought on its k-mesh, at points where the ground state's bands lie at or near their edges, and where its own levels pointed to a narrower gap. So a place that symmetry doesn't fix is usually taken from those bands, and is only rough.", "Excitations within a partly filled d shell can absorb light far below this gap.", "HSE06 with spin–orbit coupling isn't set up here for magnets.", "Spin–orbit coupling, which is left out, may change this gap.", "Coordinates of k are in the reciprocal axes of the conventional cell.", "The remaining notes are on the crystal's structure and ground state.", "The crystal's structure is within 0.1 Å of space group P312.", "r²SCAN+U can choose the wrong magnetic order, or give one to a crystal that really has none.", "With a U, an order of the d orbitals can distort a crystal far more than it really does."], "caution": "The crystal's structure or ground state is in some doubt; see the notes after the results.", "values": {"band_gap_eV": 3.64, "gap_type": "between opposite spins", "valence_top_at": "near k = (0.58, 0.04, −0.21)", "conduction_bottom_at": "zone-boundary point k = (0, 0, 0.5)", "least_direct_gap_eV": 3.84, "least_direct_gap_at": "zone-boundary point k = (0, 0, 0.5)", "band_gap_with_spin_orbit_eV": null, "sizes_of_the_largest_moments_within_atomic_spheres_μB": {"Fe": 3.51}}, "structure": {"cell": {"a": 5.357, "b": 9.316, "c": 5.87, "beta": 90.08}, "sites": [["Fe", "2a", 0, 0, 0], ["In", "2b", 0, 0.6645, 0.5], ["Ga", "2a", 0, 0.3333, 0], ["F", "4c", 0.121, 0.1781, 0.8196], ["F", "4c", 0.1656, 0.47, 0.8154], ["F", "4c", 0.2027, 0.8473, 0.8228]], "relaxed_in": "r²SCAN+U (U = 2.5 eV on Fe)", "starting_structure": "a calculated one from the Alexandria database"}, "ground_state": {"method": "r²SCAN+U", "program": "dft", "energy_above_hull_meV_per_atom": 37, "band_gap_eV": 3.02, "magnetic_order": "ferromagnetic", "kind_of_order_is_decided_in_this_method": false}, "notes_on_the_results": {"notes": ["The valence top is in the minority spin, and the conduction bottom in the other.", "The remaining notes are on the crystal's structure and ground state.", "The crystal's relaxation began in space group P312 with 9 atoms in the primitive cell, and didn't keep that symmetry.", "The magnetic order is undecided, since the lowest states are too close to rank with confidence.", "The gap depends on the order: in r²SCAN+U and on the same k-points, another state, with opposed spins and no net moment, has a gap that is 0.06 eV wider."]}, "run_times": {"this_property": ["HSE06 single point with band energies (9 atoms, 36 k-points, bands at 4 k-points, spin-polarised): 43 s on 16 vCPUs (AMD EPYC)."]}}